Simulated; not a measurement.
{"formula": "Cs2(HF)(HF2)Cl", "space_group": "Fmm2", "property": "band gap", "method": {"name": "HSE06, without phonons or spin–orbit coupling, but for the values that name the coupling", "program": "dft"}, "values": {"band_gap_eV": 7.07, "gap_type": "direct", "valence_top_at": "Γ", "conduction_bottom_at": "Γ", "least_direct_gap_eV": 7.07, "band_gap_with_spin_orbit_eV": 7.06}, "structure": {"cell": {"a": 8.12, "b": 9.411, "c": 8.918}, "sites": [["Cs", "8b", 0.25, 0.25, 0], ["H", "4a", 0, 0, 0.1431], ["H", "4a", 0, 0, 0.7275], ["Cl", "4a", 0, 0, 0.3385], ["F", "4a", 0, 0, 0.031], ["F", "8c", 0, 0.1218, 0.7259]], "relaxed_in": "r²SCAN", "starting_structure": "a calculated one from the Open Quantum Materials Database"}, "ground_state": {"method": "r²SCAN", "program": "dft", "energy_above_hull_meV_per_atom": 42, "band_gap_eV": 6.3, "magnetic_order": "none"}, "notes_on_the_results": {"notes": ["The gap with spin–orbit coupling is HSE06's, less the 0.01 eV that the coupling takes from the gap in r²SCAN on this structure."], "on_the_method": {"known_error": "In our tests on 19 halides to which it gave over 6 eV, HSE06 was 2 eV narrower than the measured gap on average."}}, "run_times": {"this_property": ["HSE06 single point with band energies (8 atoms, 3×3×3 k-mesh, bands at 4 k-points): 14 s on 16 vCPUs (Intel Xeon).", "r²SCAN+SOC single point with band energies (8 atoms, 4×4×4 k-mesh, with a search for the band edges over many further k-points): 22 s on 16 vCPUs (Intel Xeon).", "Together these used 9.6 vCPU-minutes.", "Of these, the runs added for a study of the band edges with spin–orbit coupling (methods run: r²SCAN+SOC) used 5.9 vCPU-minutes.", "A calculation may also rest on runs that weren't added for it."]}}